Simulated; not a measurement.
{"material": "amorphous Ti₀.₉Sc₀.₁O₁.₉₅ on GaN", "family": "amorphous insulators on GaN and silicon carbide", "design": {"channel": "GaN", "host": "Ti", "guest": "Sc", "share": 0.1, "nitrogen": 0}, "what": "one cell of amorphous Ti₀.₉Sc₀.₁O₁.₉₅", "formula": "Sc4Ti32O70", "method": "Quenched from the melt with the learned potential PET-MAD, which also gave the vibrations, and relaxed with its cell in r²SCAN (our DFT code). The gap with vibrations is from one snapshot, so its difference from the gap at rest is noisy. A gap is at Γ. It passes over one filled level for every 20 anions, and up to as many empty ones that are spread over fewer than ten atoms. The number of empty levels that are passed over is 1 in r²SCAN, 0 in HSE06, and in dielectric-dependent PBE0 0 at rest and 2 in the snapshot. So those four gaps may not all end on the same level. With no empty level passed over in each, and the same filled ones, the gaps would be 3.25, 4.46, 4.94 and 4.58 eV. Our DFT code is version 0.2.0, and VASP is version 6.6.1, in our patched build r10. PET-MAD gives forces in two ways, as the gradient of its energy and by a quicker direct prediction, which needn't agree with it. This cell was quenched with the gradient, and the glasses in the method's own check against measurements with the direct forces. The optical permittivity is from r²SCAN in VASP.", "check_against_measurements": {"summary": "Barriers for holes were compared with 18 photoemission values from three groups, mostly of simple oxides on GaN. A change of insulator within one group's values was 0.63 eV off, against 1.03 eV for predicting no change, but among the metal oxides alone it was hardly better than predicting no change. Barriers for electrons failed the same check (1.6 eV off, no better than no change), and oxynitrides, the interface's own dipole and the other properties are unchecked.", "properties": {"barrier for holes": {"bar": "missed, with an error in a change of 0.63 eV, where 0.5 was allowed and predicting no change gives 1.03", "least_change_taken_as_resolved": "0.65 eV"}}, "failed": {"barrier for electrons": "an error in a change of 1.63 eV, against a bar of 0.50 and 1.60 for predicting no change"}}, "known_limit": "Against 12 measured cases on GaN and SiC, ten of this method's conduction edges were within about 0.8 eV, as often high as low. MgO's was about 3 eV too low, and that of an oxide of Al and Ti 1.5 eV too high. So a change in the barrier for electrons between insulators was no better than predicting none.", "caveats": ["By our own rule, a cell is partly crystallised if its cations' strongest Bragg peak is over half a perfect crystal's. Glassy ones have 0.15 to 0.4 of it, and some lie between.", "The hybrid's gaps of these glasses can miss those of real films by about 2 eV either way. Silica's is 9.9 eV against a measured 8.9 (Afanas'ev and Stesmans, 2000), and MgO's barriers on GaN are 2.3 eV for holes and 0.1 for electrons, against a measured 1.2 and 2.8 (Supardan and colleagues, 2019)."], "quench_ps": 13.8, "partly_crystallised": false, "density_g_cm3": 3.399, "optical_permittivity_zz": 4.551, "gap_ev": {"r2scan": 3.39, "hse06": 4.462, "dielectric_dependent_pbe0": 4.935, "dielectric_dependent_pbe0_with_vibrations": 4.883}, "cations": {"Sc": {"anions_around": 6.5, "median_bond_angstrom": 2.145}, "Ti": {"anions_around": 5.219, "median_bond_angstrom": 1.904}}, "largest_force_left_ev_angstrom": 0.053, "structure_from_learned_potential": {"lattice_angstrom": [[11.178, 0.0, 0.0], [0.0, 11.178, 0.0], [0.0, 0.0, 11.178]], "sites_fractional": [["O", 0.3811, 0.3222, 0.2405], ["O", 0.5507, 0.9894, 0.8121], ["O", 0.4262, 0.1276, 0.1097], ["O", 0.8601, 0.8179, 0.7605], ["O", 0.8997, 0.5581, 0.6465], ["O", 0.1456, 0.465, 0.5845], ["Ti", 0.6798, 0.564, 0.954], ["Ti", 0.0689, 0.6232, 0.2423], ["Ti", 0.6495, 0.8307, 0.5123], ["Ti", 0.0498, 0.5351, 0.6947], ["Ti", 0.4543, 0.0534, 0.9615], ["Ti", 0.1465, 0.0962, 0.6538], ["Ti", 0.6171, 0.0928, 0.4351], ["O", 0.991, 0.9787, 0.914], ["O", 0.5224, 0.9289, 0.0526], ["O", 0.4788, 0.437, 0.5273], ["Ti", 0.3267, 0.4538, 0.6046], ["O", 0.0276, 0.4969, 0.3421], ["O", 0.6419, 0.5805, 0.6202], ["Ti", 0.695, 0.2613, 0.2132], ["O", 0.6183, 0.7841, 0.1851], ["O", 0.5684, 0.7072, 0.4368], ["Ti", 0.4688, 0.367, 0.8562], ["Sc", 0.853, 0.0819, 0.9969], ["O", 0.9378, 0.3338, 0.4629], ["O", 0.3923, 0.3853, 0.0043], ["O", 0.0291, 0.9815, 0.667], ["O", 0.1645, 0.8496, 0.8651], ["O", 0.7612, 0.4309, 0.9286], ["Ti", 0.01, 0.8702, 0.7799], ["Ti", 0.4296, 0.9702, 0.6661], ["Ti", 0.7874, 0.2991, 0.8305], ["O", 0.7945, 0.7517, 0.5253], ["Ti", 0.7808, 0.6693, 0.6638], ["O", 0.5775, 0.0243, 0.2806], ["O", 0.7979, 0.8935, 0.2345], ["O", 0.3459, 0.6037, 0.6623], ["O", 0.5197, 0.4802, 0.3196], ["Ti", 0.7959, 0.2766, 0.5331], ["O", 0.6025, 0.3519, 0.1239], ["O", 0.2812, 0.6172, 0.8967], ["O", 0.733, 0.4147, 0.4755], ["O", 0.0555, 0.4303, 0.8196], ["Ti", 0.077, 0.2894, 0.9017], ["O", 0.1215, 0.2032, 0.5346], ["O", 0.3048, 0.0205, 0.924], ["O", 0.0962, 0.6967, 0.7186], ["Sc", 0.5145, 0.66, 0.7397], ["O", 0.537, 0.5161, 0.8543], ["O", 0.2832, 0.3618, 0.4516], ["Sc", 0.6888, 0.8521, 0.8486], ["O", 0.3593, 0.9147, 0.301], ["O", 0.3437, 0.7635, 0.0968], ["Ti", 0.1487, 0.9905, 0.9795], ["O", 0.55, 0.7471, 0.912], ["O", 0.1451, 0.9271, 0.1303], ["O", 0.0998, 0.5946, 0.0849], ["O", 0.8252, 0.3644, 0.2351], ["O", 0.7103, 0.1223, 0.1182], ["O", 0.749, 0.5856, 0.3352], ["Ti", 0.5924, 0.1542, 0.749], ["O", 0.3167, 0.5316, 0.1627], ["O", 0.7741, 0.6364, 0.0776], ["O", 0.0926, 0.2631, 0.2914], ["O", 0.2507, 0.1157, 0.2446], ["O", 0.7902, 0.1597, 0.3809], ["Ti", 0.4407, 0.3285, 0.3921], ["Ti", 0.234, 0.5228, 0.0284], ["Ti", 0.1119, 0.3326, 0.439], ["Ti", 0.4713, 0.4564, 0.1586], ["O", 0.6009, 0.2567, 0.35], ["O", 0.4342, 0.1508, 0.4168], ["Ti", 0.4062, 0.0682, 0.2753], ["Ti", 0.2517, 0.7278, 0.7857], ["O", 0.0209, 0.0196, 0.3622], ["Ti", 0.8634, 0.4535, 0.3581], ["O", 0.183, 0.7217, 0.3034], ["Ti", 0.0825, 0.1095, 0.234], ["O", 0.6237, 0.3179, 0.7702], ["O", 0.9375, 0.7093, 0.2451], ["O", 0.629, 0.8011, 0.6768], ["Ti", 0.5024, 0.7518, 0.0675], ["O", 0.7434, 0.1381, 0.8486], ["O", 0.1683, 0.3662, 0.0194], ["Ti", 0.6641, 0.9535, 0.1437], ["O", 0.6725, 0.1649, 0.5849], ["O", 0.453, 0.133, 0.6711], ["O", 0.353, 0.3705, 0.7421], ["O", 0.9269, 0.0886, 0.1741], ["O", 0.543, 0.5853, 0.0798], ["O", 0.753, 0.9284, 0.998], ["O", 0.4938, 0.199, 0.8941], ["Ti", 0.6082, 0.5498, 0.4512], ["O", 0.1408, 0.1801, 0.796], ["O", 0.8543, 0.3008, 0.683], ["O", 0.526, 0.9581, 0.531], ["Ti", 0.2553, 0.8318, 0.2129], ["Ti", 0.8647, 0.0178, 0.327], ["Sc", 0.2849, 0.2469, 0.1085], ["O", 0.9232, 0.2477, 0.935], ["O", 0.3862, 0.8126, 0.739], ["O", 0.1296, 0.145, 0.0452], ["O", 0.2725, 0.9989, 0.6299], ["O", 0.7317, 0.6569, 0.8312], ["O", 0.7338, 0.9624, 0.4459], ["Ti", 0.7745, 0.7077, 0.2171]]}, "structure_after_r2scan": {"lattice_angstrom": [[11.26, 0.085, -0.011], [0.085, 11.213, 0.021], [-0.011, 0.021, 10.956]], "sites_fractional": [["O", 0.3812, 0.3222, 0.2395], ["O", 0.5521, 0.9891, 0.8107], ["O", 0.4243, 0.1255, 0.1116], ["O", 0.8591, 0.8175, 0.7569], ["O", 0.9011, 0.558, 0.638], ["O", 0.1445, 0.467, 0.583], ["Ti", 0.6788, 0.5657, 0.9549], ["Ti", 0.0723, 0.6224, 0.245], ["Ti", 0.6459, 0.8302, 0.5072], ["Ti", 0.0485, 0.5367, 0.6943], ["Ti", 0.454, 0.053, 0.9612], ["Ti", 0.1436, 0.0946, 0.6526], ["Ti", 0.6192, 0.0929, 0.4378], ["O", 0.9912, 0.9779, 0.913], ["O", 0.5239, 0.9282, 0.0529], ["O", 0.4771, 0.4377, 0.5299], ["Ti", 0.3254, 0.4561, 0.6032], ["O", 0.0319, 0.4926, 0.3415], ["O", 0.6443, 0.5787, 0.6203], ["Ti", 0.6954, 0.264, 0.2107], ["O", 0.6195, 0.7857, 0.191], ["O", 0.5628, 0.7057, 0.4367], ["Ti", 0.4696, 0.3686, 0.8557], ["Sc", 0.8533, 0.0798, 0.9962], ["O", 0.9386, 0.3354, 0.4634], ["O", 0.3899, 0.387, 0.0041], ["O", 0.0289, 0.9789, 0.6622], ["O", 0.1654, 0.8528, 0.8599], ["O", 0.7601, 0.4318, 0.9299], ["Ti", 0.009, 0.8691, 0.7779], ["Ti", 0.4289, 0.9738, 0.6665], ["Ti", 0.7851, 0.2993, 0.8323], ["O", 0.7904, 0.7493, 0.5163], ["Ti", 0.782, 0.6695, 0.6604], ["O", 0.5761, 0.0235, 0.281], ["O", 0.8, 0.892, 0.236], ["O", 0.3437, 0.6067, 0.6604], ["O", 0.5208, 0.4758, 0.319], ["Ti", 0.7976, 0.2766, 0.5306], ["O", 0.6013, 0.3513, 0.1172], ["O", 0.2798, 0.6201, 0.8962], ["O", 0.7331, 0.4135, 0.4725], ["O", 0.0528, 0.4298, 0.8206], ["Ti", 0.0732, 0.2879, 0.9046], ["O", 0.1212, 0.2047, 0.5338], ["O", 0.3058, 0.0215, 0.9215], ["O", 0.0947, 0.6963, 0.7181], ["Sc", 0.5136, 0.6608, 0.7373], ["O", 0.5364, 0.5175, 0.8533], ["O", 0.2834, 0.3623, 0.4514], ["Sc", 0.6906, 0.8501, 0.8473], ["O", 0.3601, 0.9127, 0.3089], ["O", 0.3472, 0.7653, 0.0996], ["Ti", 0.15, 0.9909, 0.9763], ["O", 0.5538, 0.745, 0.912], ["O", 0.149, 0.927, 0.13], ["O", 0.0992, 0.595, 0.0841], ["O", 0.8258, 0.3652, 0.2336], ["O", 0.7125, 0.1211, 0.1219], ["O", 0.7463, 0.5843, 0.3346], ["Ti", 0.5928, 0.1551, 0.7497], ["O", 0.316, 0.5344, 0.1625], ["O", 0.7734, 0.6401, 0.0776], ["O", 0.0933, 0.2643, 0.288], ["O", 0.2509, 0.1139, 0.248], ["O", 0.7926, 0.1596, 0.3834], ["Ti", 0.4424, 0.328, 0.3937], ["Ti", 0.2328, 0.5213, 0.0265], ["Ti", 0.1126, 0.3362, 0.438], ["Ti", 0.4687, 0.4556, 0.1565], ["O", 0.6017, 0.2549, 0.3483], ["O", 0.4358, 0.1524, 0.4201], ["Ti", 0.4059, 0.0656, 0.2801], ["Ti", 0.2525, 0.7286, 0.7802], ["O", 0.0219, 0.0206, 0.3669], ["Ti", 0.8654, 0.4555, 0.3564], ["O", 0.1843, 0.7206, 0.3075], ["Ti", 0.0839, 0.1104, 0.2355], ["O", 0.6219, 0.3189, 0.7706], ["O", 0.9382, 0.7039, 0.251], ["O", 0.6298, 0.7989, 0.674], ["Ti", 0.5049, 0.7522, 0.0708], ["O", 0.7415, 0.1387, 0.8502], ["O", 0.1683, 0.365, 0.0202], ["Ti", 0.6645, 0.9527, 0.1457], ["O", 0.671, 0.168, 0.5861], ["O", 0.4515, 0.1344, 0.6724], ["O", 0.3504, 0.3724, 0.7432], ["O", 0.9295, 0.0852, 0.1742], ["O", 0.543, 0.5859, 0.083], ["O", 0.7537, 0.9289, 0.9976], ["O", 0.4933, 0.1998, 0.8958], ["Ti", 0.6082, 0.5491, 0.4507], ["O", 0.1356, 0.1756, 0.7982], ["O", 0.8544, 0.2992, 0.6846], ["O", 0.5264, 0.9601, 0.5302], ["Ti", 0.2576, 0.8311, 0.2181], ["Ti", 0.8675, 0.0184, 0.327], ["Sc", 0.2833, 0.2448, 0.1096], ["O", 0.9205, 0.247, 0.938], ["O", 0.3874, 0.813, 0.7383], ["O", 0.1282, 0.145, 0.0463], ["O", 0.2718, 0.0011, 0.6285], ["O", 0.7346, 0.6557, 0.8302], ["O", 0.7332, 0.9636, 0.4478], ["Ti", 0.7761, 0.7093, 0.2203]]}, "run_times": ["r²SCAN and HSE06 on the channel's crystal in our DFT code (4 atoms): 11 s on 16 vCPUs (Intel Xeon).", "melt and quench of the insulator on the channel with PET-MAD, 10 runs (289 atoms): 731 to 1,846 s each on 16 vCPUs (AMD EPYC, Intel Xeon).", "r²SCAN relaxation of the stack in our DFT code, 10 runs (379 atoms): 341 to 1,014 s each on 16 vCPUs (AMD EPYC, Intel Xeon).", "melt, quench and vibrations of the glass with PET-MAD, on its energy's gradient, 6 runs (106 atoms): 3,785 to 3,989 s each on 4 vCPUs (AMD EPYC).", "r²SCAN relaxation of the glass in our DFT code, 6 runs (106 atoms): 157 to 917 s each on 16 vCPUs (AMD EPYC, Intel Xeon).", "levels of the glass in our DFT code, once with HSE06 and twice with dielectric-dependent PBE0, 6 runs (106 atoms): 268 to 999 s each on 16 vCPUs (AMD EPYC, Intel Xeon)."]}